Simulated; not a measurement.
{"formula": "YTa2Fe2", "space_group": "I4/mmm", "property": "magnetocrystalline anisotropy and orbital moments", "method": {"name": "r²SCAN with spin–orbit coupling, in the projected form, by second variation, summed by tetrahedra", "program": "dft", "known_error": "On 20 ferromagnetic metals in our tests, given their measured structures and orders, it had the measured easy direction for 16 and the anisotropy constant within a factor of two for 10, but another order can reverse its sign. r²SCAN has no unique form for spins that can tilt. On 60 random magnets with small cells, in the DFT code but with smearing, older PAW data and coarser k-meshes, the spin–orbit part in its multicollinear form, which we trust less, differed from the projected form's by a median of 21%, and had the other sign for 6. In the projected form, second variation came within 10% of self-consistent runs for 56 of the 58 of those that had both."}, "notes": ["With so heavy an element, second variation can be a third off a self-consistent result.", "The anisotropy is for 0 K, and includes the dipolar energy. We haven't tested the orbital moments against measurements.", "The remaining notes are on the crystal's structure and ground state.", "r²SCAN puts the magnetic metals Cr, Fe and Co too low in energy beside many of their compounds, so one that has been made can seem unstable, most of all where that element is among its competing phases.", "r²SCAN can give a metal moments that are too large, or that the real one lacks, and can choose the wrong order."], "values": {"anisotropy_constant_MJ_per_m3": -0.6, "anisotropy_energy_meV_per_magnetic_atom": -0.17, "easy_plane_at_right_angles_to": "c", "direction_is_clear_of_the_k_point_error": true, "orbital_moments_μB": {"spins along c": {"Fe": 0.043}, "spins along a": {"Fe": 0.028}}}, "structure": {"cell": {"a": 4.229, "c": 10.011}, "sites": [["Y", "2a", 0, 0, 0], ["Ta", "4d", 0, 0.5, 0.25], ["Fe", "4e", 0, 0, 0.3878]], "relaxed_in": "r²SCAN", "starting_structure": "a calculated one from the Alexandria database"}, "ground_state": {"method": "r²SCAN", "program": "dft", "energy_above_hull_meV_per_atom": 196, "magnetic_order": "antiferromagnetic"}, "notes_on_the_results": {"notes": ["In the calculated order, spins are opposed in all of the Fe–Fe pairs at 2.25 Å. The real crystal's pattern can be another.", "Spin–orbit coupling is added to the collinear state by second variation. In r²SCAN the spin moments within atomic spheres are Fe ±1.28 μB.", "The spins lie in the plane at right angles to c. Along c they cost 0.167 meV per magnetic atom more, so K = −0.60 MJ/m³, to within about 0.03 from the k-points and how they are summed.", "In meV per magnetic atom, the energy along a less that along c is made of −0.160 from spin–orbit coupling in second variation with smearing, +0.003 from removing the smearing and −0.010 from the dipolar fields between the atoms (without a sample's shape). Half the change in each element's spin–orbit energy is Y −0.024, Ta −0.238, Fe +0.035. That splits what two elements cause together equally between them, and would add up to the first part if second order were exact. Here the shares add up to −0.227, which is far from it, so they are at best a rough guide to which element causes the anisotropy.", "Orbital moments are means over a site's atoms, projected on orthogonalised (Löwdin) atomic orbitals, in second variation, and positive where parallel to the atom's spin.", "The dipolar part is summed over the spin density of the run without spin–orbit coupling. It leaves out each atom's field on itself, taking an atom to be all the points that lie nearest to it.", "In its projected form, r²SCAN sees the spin density only along the direction that is being tested, so a tilt of the spins away from that direction has no exchange field.", "The finest k-mesh has 4,096 points. The directions' energies are summed on it by tetrahedra, which have no smearing but converge more slowly with the k-mesh. The density, the spin and orbital moments and the elements' shares have a Gaussian smearing of 0.1 eV. The PAW data and the cutoff, of 561 eV, are the defaults of the DFT code."]}, "run_times": {"this_property": ["r²SCAN single point (5 atoms, 512 k-points, spin-polarised): 20 s on 4 vCPUs (Intel Xeon).", "NumPy and SciPy, dipolar sum over the spin density: 2 s on 4 vCPUs (Intel Xeon).", "r²SCAN single point with force-theorem magnetic anisotropy, continued from the converged state, 2 runs (5 atoms, 512 k-points, spin-polarised): 41 s and 2.2 min (4,096-point k-mesh for the non-self-consistent bands) on 4 vCPUs (Intel Xeon).", "Together these used 13 vCPU-minutes."]}}